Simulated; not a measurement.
{"formula": "NaZnCl3", "space_group": "C2/c", "property": "orbital make-up of the electronic states", "method": {"name": "r²SCAN+rVV10, with Löwdin's projections of the states", "program": "our DFT code", "known_error": "In our tests on 61 crystals, our DFT code and VASP agreed within 0.05 eV on a centre and 1 point on a share nine times in ten, but another choice of orbitals often changes a share by 10 to 60% of itself, and typically moves a centre by 0.1 eV, or by 0.3 for an early metal's d and 0.7 for a metal's p."}, "notes": ["Our DFT code projects the states on free atoms' orbitals, made orthogonal by Löwdin's method, and our own script averages over energy, so counts and shares are approximate.", "A shell's centre is the mean energy of the middle 80% of its filled states, over all its element's atoms, and its marks are the means around their 10% and 90% points. Its count includes its share of the bonds, so a formally empty shell has one too.", "In our tests against measurement (in arXiv:1505.05245 and arXiv:2007.11150), r²SCAN put the d states of Zn and Cd 1.6 to 3.2 eV too high.", "Energies are from the valence-band top, and states are counted down to −17 eV. A shell may have gaps between its marks, so its centre is a mean and needn't be a level. Weight in a distant band can pull a mark far out, and the centre too.", "The shares of the highest filled and the lowest empty state are means over any states that are degenerate with them. Those within 0.3 eV can differ, since a flatter band nearby can outweigh that state.", "The remaining notes are on the crystal's structure and ground state.", "The gap of a halide in r²SCAN+rVV10 is typically 25 to 35% too narrow, by our tests."], "caution": "Some of these results are doubtful; see the notes after them.", "values": {"filled_shells": {"Zn 3d": {"electrons_per_atom": 10.0, "centre_eV": -4.85, "lower_mark_eV": -5.2, "upper_mark_eV": -3.5}, "Cl 3p": {"electrons_per_atom": 5.7, "centre_eV": -1.28, "lower_mark_eV": -3.6, "upper_mark_eV": -0.2}}, "shares_within_0.3_eV_of_the_valence_band_top_percent": {"Cl 3p": 96, "Zn 3d": 3, "the rest": 1}, "shares_within_0.3_eV_of_the_conduction_band_bottom_percent": {"Cl 3p": 11, "the rest": 89}, "shares_of_the_highest_filled_state_percent": {"Cl 3p": 95, "Zn 3d": 5}, "shares_of_the_lowest_empty_state_percent": {"Cl 3p": 8, "the rest": 92}}, "structure": {"cell": {"a": 13.899, "b": 11.838, "c": 6.718, "beta": 115.52}, "sites": [["Na", "4e", 0, 0.1015, 0.25], ["Na", "4e", 0, 0.7475, 0.25], ["Zn", "8f", 0.204, 0.4164, 0.1497], ["Cl", "8f", 0.1176, 0.0781, 0.6932], ["Cl", "8f", 0.1311, 0.2562, 0.1911], ["Cl", "8f", 0.1388, 0.4323, 0.7691]], "relaxed_in": "r²SCAN+rVV10", "starting_structure": "a calculated one from the Alexandria database"}, "ground_state": {"method": "r²SCAN+rVV10", "program": "our DFT code", "energy_above_hull_meV_per_atom": 32, "magnetic_order": "none"}, "notes_on_the_results": {"notes": ["The rest of the states lies in shells that aren't named, such as most elements' outer s, or in no orbital, as between the atoms. At the conduction-band bottom it is so large that the named shells are a poor description. Most metals' empty p shells aren't projected on, so their neighbours' counts and shares take in part of that weight."]}, "run_times": {"this_property": ["Our DFT code, r²SCAN+rVV10 single point with density of states (20 atoms, 36 k-points, 441-point k-mesh for the density of states): 25 s on 16 vCPUs (AMD EPYC)."]}}